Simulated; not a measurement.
{"formula": "TaNbIrPd", "space_group": "Pmmm", "property": "orbital make-up of the electronic states", "method": {"name": "r²SCAN, with Löwdin's projections of the states", "program": "our DFT code", "known_error": "In our tests on 61 crystals, our DFT code and VASP agreed within 0.05 eV on a centre and 1 point on a share nine times in ten, but another choice of orbitals often changes a share by 10 to 60% of itself, and typically moves a centre by 0.1 eV, or by 0.3 for an early metal's d and 0.7 for a metal's p."}, "notes": ["Our DFT code projects the states on free atoms' orbitals, made orthogonal by Löwdin's method, and our own script averages over energy, so counts and shares are approximate.", "A shell's centre is the mean energy of the middle 80% of its filled states, over all its element's atoms, and its marks are the means around their 10% and 90% points. Its count includes its share of the bonds, so a formally empty shell has one too.", "Energies are from the Fermi level, and states are counted down to −12 eV, or −17 for Ta 5d and Nb 4d. A shell may have gaps between its marks, so its centre is a mean and needn't be a level. Weight in a distant band can pull a mark far out, and the centre too.", "Densities of states are of both spins, and are converged to about 5%, except beside narrow peaks and in dips. Those at the Fermi level are averaged over about 0.1 eV, so beside a steep edge they take in its tail.", "The rest of the states lies in shells that aren't named, such as most elements' outer s, or in no orbital, as between the atoms. Most metals' empty p shells aren't projected on, so their neighbours' counts and shares take in part of that weight.", "These states are calculated without spin–orbit coupling, which would split Ir 5d and Ta 5d."], "structure": {"cell": {"a": 3.99, "b": 3.976, "c": 4.009}, "sites": [["Ta", "1a", 0, 0, 0], ["Nb", "1d", 0.5, 0, 0.5], ["Ir", "1f", 0.5, 0.5, 0], ["Pd", "1g", 0, 0.5, 0.5]], "relaxed_in": "r²SCAN", "starting_structure": "a calculated one from the Alexandria database"}, "values": {"filled_shells": {"Ta 5d": {"electrons_per_atom": 3.9, "centre_eV": -2.57, "lower_mark_eV": -5.4, "upper_mark_eV": -0.4}, "Nb 4d": {"electrons_per_atom": 4.2, "centre_eV": -2.52, "lower_mark_eV": -5.4, "upper_mark_eV": -0.4}, "Ir 5d": {"electrons_per_atom": 7.9, "centre_eV": -3.25, "lower_mark_eV": -5.2, "upper_mark_eV": -1.3}, "Pd 4d": {"electrons_per_atom": 9.1, "centre_eV": -4.01, "lower_mark_eV": -5.5, "upper_mark_eV": -1.9}}, "states_at_the_fermi_level_per_eV_per_atom": 0.71, "mean_states_per_eV_per_atom_in_ranges_from_the_fermi_level": {"−1.5 to 0 eV": 0.88, "−0.3 to 0 eV": 0.73, "0 to 0.3 eV": 0.64, "0 to 1.5 eV": 0.65}, "shares_at_the_fermi_level_percent": {"Nb 4d": 37, "Ta 5d": 29, "Ir 5d": 13, "Pd 4d": 9, "the rest": 13}, "states_at_the_fermi_level_per_eV_per_atom_of_its_element": {"Ta 5d": 0.83, "Nb 4d": 1.04, "Ir 5d": 0.36, "Pd 4d": 0.24}}, "ground_state": {"method": "r²SCAN", "program": "our DFT code", "energy_above_hull_meV_per_atom": 84, "magnetic_order": "none"}, "notes_on_the_results": {"notes": ["Within 1.5 eV of the Fermi level the density of states, per eV and atom and averaged over about 0.1 eV, is highest (1.13) at +1.45 eV. Within 1.5 eV of the Fermi level it is lowest (0.50) at +0.95 eV."]}, "run_times": {"this_property": ["Our DFT code, r²SCAN single point with density of states (4 atoms, 9×9×9 k-mesh, 4,624-point k-mesh for the density of states): 36 s on 4 vCPUs (AMD EPYC)."]}}